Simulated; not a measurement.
{"formula": "AgCuBrCl2", "space_group": "P-1", "property": "band gap", "method": {"name": "HSE06, without phonons or spin–orbit coupling", "program": "dft", "known_error": "In our tests on 44 magnetic insulators of 3d metals, HSE06 missed the measured gap, mostly an edge of absorption, by 0.7 eV on average, and was usually too wide."}, "notes": ["Whether the gap is direct is judged in the zone of the magnetic cell, which is twice as large as the crystal's primitive cell and folds its bands.", "The remaining notes are on the crystal's structure and ground state.", "r²SCAN binds monovalent Cu in halides too weakly against divalent Cu and the metal, by 0.3 to 0.5 eV for each Cu atom in our tests against measurement. So it makes the real CuCl, CuBr and CuI unstable, and halides with less Cu too stable.", "r²SCAN+rVV10 can choose the wrong magnetic order, or give one to a crystal that really has none."], "structure": {"cell": {"a": 3.885, "b": 6.676, "c": 8.907, "alpha": 83.01, "beta": 79.65, "gamma": 75.91}, "sites": [["Ag", "2i", 0.0059, 0.1978, 0.0594], ["Cu", "2i", 0.2923, 0.3842, 0.6532], ["Br", "2i", 0.4359, 0.0375, 0.7823], ["Cl", "2i", 0.1912, 0.5108, 0.1658], ["Cl", "2i", 0.2061, 0.7069, 0.5227]], "relaxed_in": "r²SCAN+rVV10", "starting_structure": "a calculated one from the Alexandria database"}, "values": {"band_gap_eV": 2.03, "gap_type": "direct", "least_direct_gap_eV": 2.03, "sizes_of_the_largest_moments_within_atomic_spheres_μB": {"Cu": 0.62, "Cl": 0.15}}, "ground_state": {"method": "r²SCAN+rVV10", "program": "dft", "energy_above_hull_meV_per_atom": 34, "band_gap_eV": 0.79, "magnetic_order": "antiferromagnetic"}, "notes_on_the_results": {"notes": ["The remaining notes are on the crystal's structure and ground state.", "The crystal's relaxation began in space group P2_1/m with 10 atoms in the primitive cell, and didn't keep that symmetry."]}, "run_times": {"this_property": ["HSE06 single point with band energies (20 atoms, 18 k-points, bands at 10 k-points, spin-polarised): 2.1 min on 16 vCPUs (Intel Xeon)."]}}